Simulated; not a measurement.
{"formula": "NiTa2O6", "space_group": "P4_2/mnm", "property": "sound speeds, the Debye temperature, and rough estimates of the thermal conductivity", "method": {"name": "Christoffel's equation for sound, starting from the crystal as relaxed in MS2", "program": "VASP 6.6.1", "in_general": "The elastic constants, from strained cells in the ground state's own method, give the speeds and the Debye temperature. Cahill's model gives the conductivity of a glass, and Slack's formula a rough one for the crystal, with no scattering calculated and the anharmonicity guessed from Poisson's ratio. In our test on 51 measured crystals, with r²SCAN's elastic constants, Slack's was typically off by a factor of 2.6, either way. The ground state's own program gives the stresses. Our own scripts fit the elastic constants to them, and apply the published formulas."}, "structure": {"cell": {"a": 4.728, "c": 9.049}, "sites": [["Ni", "2a", 0, 0, 0], ["Ta", "4e", 0, 0, 0.3311], ["O", "4f", 0.309, 0.309, 0], ["O", "8j", 0.2971, 0.2971, 0.3265]], "relaxed_in": "MS2", "starting_structure": "a measured one from the Crystallography Open Database"}, "values": {"longitudinal_sound_speed_of_a_polycrystal_in_km/s": null, "shear_sound_speed_of_a_polycrystal_in_km/s": null, "Debye_mean_of_the_sound_speeds_in_km/s": null, "highest_sound_speed_in_any_direction_in_km/s": null, "lowest_sound_speed_in_any_direction_in_km/s": null, "acoustic_impedance_of_a_polycrystal_in_MRayl": null, "Debye_temperature_from_the_elastic_constants_in_K": null, "least_lattice_thermal_conductivity_at_300_K_by_Cahill's_model_in_W/(m_K)": null, "lattice_thermal_conductivity_at_300_K_by_Slack's_formula_in_W/(m_K)": null}, "notes_on_the_results": {"notes": ["Sound, from the elastic constants by VASP's MS2: not settled. The energy jumps in a strained cell, as it does where the electrons end in another state, so the stresses give no reliable elastic constants."]}, "run_times": {"this_calculation": ["The learned potential PET-OMat, finite-difference Hessian to precondition DFT's relaxation, 9 runs (36 atoms): 11 to 20 s each on 4 vCPUs (Intel Xeon), summing to 2.1 min.", "VASP, MS2 relaxation in a fixed cell for the elastic constants, 9 runs (36 atoms, 54 k-points, spin-polarised): from 71 min (3 steps) to 3.8 h (10 steps) on 32 vCPUs, summing to 22 h.", "VASP, MS2 relaxation in a fixed cell for the elastic constants, unfinished (36 atoms, 54 k-points, spin-polarised): 10 h on 32 vCPUs (AMD EPYC).", "Together these used 1009 vCPU-hours."]}}